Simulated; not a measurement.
{"formula": "Ti6RuSn2", "space_group": "P-62m", "property": "Mössbauer parameters", "of": {"nucleus": "99Ru"}, "method": {"name": "r²SCAN", "program": "dft", "known_error": "In our tests its isomer shifts missed 11 measured ones by 0.06 mm/s on average, of a range of 1.9."}, "notes": ["The parameters are for atoms at rest. Velocities are for the γ ray of 89.4 keV. The coupling is eQVzz, for the excited level's tabulated quadrupole moment Q of +231 mb (Stone, IAEA, INDC(NDS)-0833, 2021).", "The hyperfine field rests on the calculated magnetic order, leaves out its orbital and dipolar parts, which can be as large, and isn't given as a value. In our tests on two oxides, with parallel spins, it was 0.9 and 2.9 times the measured one.", "The isomer shift is against Ru metal, from the density at the nucleus by a straight line that is fitted to the measured shifts of 11 sites. Four of those are complex ions, which we calculated in salts of our own choice. We haven't compared this nucleus's calculated couplings with measured ones.", "Spin–orbit coupling is left out, which can move the gradients at and beside Sn. In our tests it moved some heavy elements' by next to nothing, and Bi's in Bi₂Se₃ by over half.", "The gradients are those of the magnetic state, whose order, uneven filling of the orbitals or slight distortion can give a site a gradient or an asymmetry that the structure's symmetry forbids."], "caution": "The crystal's structure or ground state is in some doubt; see the notes after the results.", "structure": {"cell": {"a": 7.652, "c": 3.172}, "sites": [["Ti", "3f", 0.3825, 0, 0], ["Ti", "3g", 0.7457, 0, 0.5], ["Ru", "1a", 0, 0, 0], ["Sn", "2d", "1/3", "2/3", 0.5]], "relaxed_in": "r²SCAN", "starting_structure": "a calculated one from the Alexandria database"}, "values": {"sites": {"Ru": {"isomer_shift_mm_per_s": 0.3, "quadrupole_coupling_mm_per_s": 1.11, "Vzz_1e21_V_per_m2": 14.4, "asymmetry": 0, "Vzz_axis": "along c", "contact_hyperfine_field_T": null}}}, "ground_state": {"method": "r²SCAN", "program": "dft", "energy_above_hull_meV_per_atom": 104, "magnetic_order": "antiferromagnetic"}, "notes_on_the_results": {"notes": ["At Ru the calculation gives a contact hyperfine field of zero.", "By Löwdin's projections, Ru's d orbitals hold 7.41 electrons, and dxy + dx²−y² − (dxz + dyz)/2 − dz² is +0.05, with z along the axis of Vzz. These counts move charge from anions to cations, so they compare only between sites with like neighbours, and to about 0.03 electron. A positive imbalance makes Vzz more positive, but uneven p orbitals, which aren't counted, often outweigh it.", "The remaining notes are on the crystal's structure and ground state.", "Only some starts reach its moments, and DFT often gives such a metal moments that the real one lacks, so this one's may not be real."]}, "run_times": {"this_property": ["r²SCAN single point with electric field gradients, 2 runs (18 atoms, spin-polarised): 4.7 min (600 k-points) and 5.8 min (300 k-points) on 16 vCPUs (Intel Xeon).", "r²SCAN single point (18 atoms, 512 k-points, spin-polarised): 3.9 min on 16 vCPUs (Intel Xeon).", "Together these used 3.8 vCPU-hours."]}}